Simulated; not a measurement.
{"defect": "P in place of In (an antisite)", "place": "8.6 Å into the InP from interface 2, the lower cation-terminated (001) face of InP under Al₂O₃", "stack": "Al₂O₃ on In-terminated InP(001)", "series": ["P on the In site of InP in a stack of Al₂O₃ on In-terminated InP(001), by its depth at interface 1, the upper cation-terminated (001) face of InP under Al₂O₃"], "model": "The clean cell has 262 atoms and is 11.8 × 11.8 Å in the plane. It repeats 19 Å of InP and 13 Å of amorphous Al₂O₃, with no vacuum. The cell is a periodic stack of 19 Å of InP(001), at its own r²SCAN lattice in the plane, and 13 Å of amorphous Al₂O₃, of about 3.2 g/cm³. The channel's two faces have 34 In–O and 2 In–H bonds. The film has just enough oxygen to close every shell. The learned potentials NEP89 and PET-MAD melted the film and cooled it over about 140 ps, with restraints that kept the faces' chosen bonds, the layers and a small dipole, and kept it from crystallising. It was chosen from several such quenches for a clean gap and a weak field in the channel, in r²SCAN, as Al₂O₃ on cation-terminated In₀.₅Ga₀.₅As(001), whose elements were then changed. r²SCAN made and undid 12 defects in it, to let it settle, and relaxed its atoms and its period. A real interface has many local structures, and this is only one model. The disorder of so small a cell leaves a built-in field of about 0.5 V/nm in the film, in HSE06, which shifts its levels with depth.", "method": "Plane-wave PAW DFT in our DFT code, with waves that fade out about a cutoff of 510 eV and end at 561, the one k-point (¼, ¼, ¼) and 0.01 eV of Gaussian smearing. The meta-GGA r²SCAN and the screened hybrid HSE06 each relaxed all the atoms, at a fixed lattice. The learned potential PET-MAD, which knows no charge, relaxed 46 starts near this site and proposed 17 forms. Rough neutral single points, and then the relaxed states' orbitals, suggested which charges could be stable with the Fermi level between about -0.3 and 1.6 eV on HSE06's scale below. No charge past ±4 was tried, nor past ±2 in a cell that differs from the clean one only by an O atom or an added H. r²SCAN relaxed the likeliest forms, and some that were built by rule, with the charge +2, +1, 0, −1 or −2. In each charge that it held, it also relaxed any new form among the lowest two that another learned potential found from those forms and 32 or more distortions. That search had two rounds, whose starts and forms are counted together, repeats included. The second had more and other distortions, and handed up to twice as many forms to r²SCAN. HSE06 relaxed the lowest of them and further starts, with the charge +2, +1, 0, −1 or −2. Each charge's lowest state was then solved again, in every functional, with a free spin and a search for lower electronic states. A charge counts only if it stays at the defect. Its periodic images are removed by this study's own solution of Komsa and Pasquarello's model, with a Gaussian charge and a fitted dipole between layers of calculated permittivity, lined up at the far atoms. As a check, HSE06 relaxed each state again in a cell of twice the area, without that search. A layer's band edges are calculated apart, in the same functional on a k-mesh, and lined up by the potential at its inner atoms. They are the bulk material's, and lack a thin layer's confinement, though a monolayer's are those of the lone sheet. A crystal's have r²SCAN's shift from spin–orbit coupling, which nothing else has, and a glass's lie in the tails of its bands. No energy has vibrations or temperature.", "known_errors": "Against 10 measured levels of dangling bonds at Si and SiC under SiO₂, HSE06 was 0.58 eV off on average (28% of the gap). That failed our check, as it did no better between like cases than predicting no change. On Si its +1/0 levels were on average 0.31 eV too low (28%), and its 0/−1 levels 0.13 eV too high (12%). On SiC those of a C adatom over a second-layer C, which may not be the measured centre, were 2.01 eV too high (62%). Against 46 measured levels of main-group defects in bulk crystals, placed in the middle of such stacks' channels, HSE06 gave a value for 43, and was 0.13 eV off on average (7% of the gap). That missed our marks, but beat predicting no change between like cases. Against 24 measured levels of transition metals placed likewise, HSE06 was 0.18 eV off on average (13% of the gap). That passed our check. Against 9 measured levels in insulators, which are less surely assigned, HSE06 gave a value for 7, and was 0.54 eV off on average (8% of the insulator's calculated gap), mostly too low. That missed our marks, but beat predicting no change between like cases. Against 36 measured valence offsets at insulators, HSE06 was 0.73 eV off on average (36% of their size), mostly too low. That missed our marks, but beat predicting no change between like cases. HSE06's isotropic hyperfine couplings were a median of 22% from 9 measured ones. That missed our marks, but beat predicting no change between like cases. This stack's HSE06 barrier for electrons from the valence edge of InP into amorphous Al₂O₃, as a mean over its interfaces, is 0.16 eV (4%) over the median of 2 laboratories' measurements, which span 0.6 eV. A 4×4 k-mesh moved r²SCAN's formation energies of seven defects by up to 0.03 eV (about 1%) in a stack on Si that is 12 Å wide, and a Si vacancy's by 0.18 eV (about 5%) in one of 11 Å. The search for forms had one round unless the method says two, and it can miss a lower one, above all in a glass. After one round, a harder search put some charge over 0.1 eV lower in r²SCAN in 18 of 70 random defects, by 0.55 eV on average (19% of those formation energies) and up to 1.3. After two, a third round did so in 8 of 50 others, by 0.47 eV on average (23% of those formation energies) and up to 1.0. A state with fewer than two unpaired electrons had our DFT code's light search for lower electronic states, and its standard one lowered none of 180 such states. In 139 defects, VASP's r²SCAN levels on the same structures differed by 0.02 eV on average (0.8% of the first layer's HSE06 gap).", "notes": ["r²SCAN has charge +2 lowest in part or all of the gap, and no HSE06 run of it stayed at the defect. So the other functionals' lowest held charges may not be the stable ones.", "At a level outside the gap of InP, one of the two charges would in time give its carrier to those bands. It stays at the defect here, since this thin cell's gap is wider or its own atoms hold it."], "conventions": "Edges, levels and orbitals count from each functional's own valence edge of InP, where that layer comes nearest to the defect. A formation energy has the Fermi level there, and exchanges atoms with black P and tetragonal In. A solid element has its r²SCAN structure, a dense k-mesh, and no spin unless it's Cr, Mn, Fe, Co or Ni. A hybrid's energy for a metal is a doubtful zero, as the program often warned there of an unstable state, and its search lowered Co and Ni by 0.1 to 0.3 eV an atom. Atoms keep their numbers in the clean stack. The near atoms' places count from the defect's centre, with z across the layers. Each is at its periodic image nearest that, so a bond may cross the cell's edge. An IAO charge is an atom's charge in our DFT code's intrinsic atomic orbitals. A distortion includes any shift of whole layers against each other, which so small a cell can exaggerate.", "the_site_in_the_clean_stack_in_HSE06": {"atoms": [{"atom": "In54", "bonds_angstrom": ["P 2.554", "P 2.555", "P 2.557", "P 2.558"], "bond_angles_degrees": [109.2, 109.3, 109.5, 109.6, 109.6, 109.7], "iao_charge": 0.32}]}, "band_edges_eV": {"HSE06": {"InP": {"valence": 0.0, "conduction": 1.32}, "amorphous Al₂O₃": {"valence": -1.23, "conduction": 4.21}}, "HISS": {"InP": {"valence": 0.0, "conduction": 1.7}, "amorphous Al₂O₃": {"valence": -1.68, "conduction": 4.83}}, "TASK": {"InP": {"valence": 0.0, "conduction": 1.78}, "amorphous Al₂O₃": {"valence": -0.75, "conduction": 5.36}}, "r²SCAN": {"InP": {"valence": 0.0, "conduction": 1.0}, "amorphous Al₂O₃": {"valence": -0.68, "conduction": 3.69}}, "G₀W₀ from HSE06, in the bulk crystal, on HSE06's scale, with no like correction to the defect's levels": {"known_error": "G₀W₀'s edges aren't shown to be better than the hybrids'. It has no vertex terms or vibrations, its gap of Si is 1.41 eV, or 26% over the 1.12 measured at room temperature, and a start from r²SCAN made seven crystals' gaps 6 to 15% narrower.", "InP": {"valence": -0.57, "conduction": 0.9}}}, "lowest held charges as the Fermi level rises through the gap of InP": {"HSE06": ["+1", "0"], "HISS": ["+1", "0"], "TASK": ["+1", "0", "−1"], "r²SCAN": ["+2", "+1", "0"]}, "charge_transition_levels": [{"charges": "+2/+1", "eV": {"r²SCAN": 0.62}, "against InP": {"in the gap": ["r²SCAN"]}}, {"charges": "+1/0", "eV": {"HSE06": 1.04, "HISS": 1.23, "TASK": 0.8, "r²SCAN": 0.81}, "against InP": {"in the gap": ["HSE06", "HISS", "TASK", "r²SCAN"]}, "in_HSE06": {"both_charges_can_be_the_lowest": true, "mass_weighted_distortion_angstrom_root_u": 9.8, "note": "The two charges differ in their bonds, so the distortion and any relaxation energy include that rebonding, which may have a barrier.", "from the edges of InP, eV": {"over_valence": 1.04, "under_conduction": 0.28}, "from the edges of amorphous Al₂O₃, eV": {"over_valence": 2.28, "under_conduction": 3.16}, "at the fixed atoms of charge +1": {"vertical_level_eV": 1.3, "relaxation_energy_eV": 0.25}, "eV in a cell of twice the area": 1.0}}, {"charges": "0/−1", "eV": {"HSE06": 1.71, "HISS": 1.94, "TASK": 1.75, "r²SCAN": 1.39}, "against InP": {"over the conduction edge": ["HSE06", "HISS", "r²SCAN"], "in the gap": ["TASK"]}, "in_HSE06": {"both_charges_can_be_the_lowest": true, "mass_weighted_distortion_angstrom_root_u": 3.0, "from the edges of InP, eV": {"over_valence": 1.71, "under_conduction": -0.39}, "from the edges of amorphous Al₂O₃, eV": {"over_valence": 2.94, "under_conduction": 2.49}, "at the fixed atoms of charge −1": {"vertical_level_eV": 1.35, "relaxation_energy_eV": 0.36}, "eV in a cell of twice the area": 1.78}}], "U = E(q+1) + E(q−1) − 2E(q), in eV, by q": {"+1": {"r²SCAN": 0.19}, "0": {"HSE06": 0.67, "HISS": 0.72, "TASK": 0.94, "r²SCAN": 0.58}}, "charge_states": [{"charge": "+2", "formation_energy_eV": {"r²SCAN": 1.37}, "in_r²SCAN": {"net_spin_moment_mu_B": 0, "atoms": [{"atom": "P263", "bonds_angstrom": {"P63": 2.256, "P48": 2.258, "P45": 2.259, "P62": 2.26}, "bond_angles_degrees": [109.2, 109.2, 109.3, 109.4, 109.7, 109.9]}], "new_bonds_angstrom": {"P45–P263": 2.26, "P48–P263": 2.26, "P62–P263": 2.26, "P63–P263": 2.26}, "largest_move_of_a_host_atom_angstrom": {"within 5 Å": 0.31, "beyond": 0.1}, "localised_orbitals": [{"eV": 0.71, "spin": "both", "filling": 0.0, "share_on_the_near_atoms": 0.68, "largest_shares": {"P48": 0.12, "P45": 0.12, "P263": 0.11, "P62": 0.08}}], "included_correction_for_periodic_images_eV": 0.17, "near_atoms_angstrom": {"P263": [0.77, 0.78, 0.77], "P48": [2.07, -0.52, -0.54], "P63": [-0.54, -0.52, 2.07], "P45": [-0.55, 2.07, -0.53], "In55": [-2.17, -2.14, 0.71], "In40": [0.72, -2.15, -2.18], "In37": [-2.12, 0.7, -2.21], "P62": [2.08, 2.07, 2.08], "P44": [-3.66, -0.68, -0.71], "P47": [-0.72, -3.65, -0.72], "P31": [-0.65, -0.7, -3.74], "In51": [3.67, -2.15, 0.83], "In33": [3.65, 0.86, -2.19], "In69": [-2.13, 0.88, 3.69], "In72": [0.82, -2.15, 3.7], "In38": [0.79, 3.72, -2.16], "In53": [-2.16, 3.71, 0.83]}}, "higher_forms_without_the_electronic_search": {"r²SCAN": [{"eV_higher": 1.15, "net_spin_moment_mu_B": 0, "new_bonds_angstrom": {"P45–P62": 2.25, "P48–P263": 2.25, "P62–P263": 2.17, "P63–P263": 2.26}, "broken_bonds_angstrom": {"P62–In65": 4.33}}, {"eV_higher": 1.25, "net_spin_moment_mu_B": 0, "new_bonds_angstrom": {"In40–P263": 2.88, "P45–P48": 2.26, "P48–P62": 2.25, "P48–P263": 2.16, "In51–P263": 2.86, "P63–P263": 2.25}, "broken_bonds_angstrom": {"In33–P48": 3.31, "In40–P48": 4.16, "P48–In51": 4.19}}]}}, {"charge": "+1", "formation_energy_eV": {"HSE06": 1.77, "HISS": 1.99, "r²SCAN": 1.99}, "in_HSE06": {"net_spin_moment_mu_B": 1, "atoms": [{"atom": "P263", "bonds_angstrom": {"P45": 2.27, "P63": 2.276, "P62": 2.279}, "bond_angles_degrees": [108.9, 108.9, 109.9], "iao_charge": 0.29}, {"atom": "P48", "bonds_angstrom": {"In51": 2.545, "In40": 2.561, "In33": 2.57}, "bond_angles_degrees": [107.2, 108.0, 109.0], "iao_charge": -0.27, "iao_charge_in_the_clean_stack": -0.32}], "new_bonds_angstrom": {"P45–P263": 2.27, "P62–P263": 2.28, "P63–P263": 2.28}, "largest_move_of_a_host_atom_angstrom": {"within 5 Å": 0.29, "beyond": 0.11}, "hirshfeld_spins": {"P48": 0.32, "P263": 0.16, "P45": 0.07, "P62": 0.06}, "hyperfine_couplings_MHz": [{"atom": "P263", "isotope": "P-31", "isotropic": 2240.5, "principal_values": [2207.8, 2214.6, 2299.0]}, {"atom": "P48", "isotope": "P-31", "isotropic": 792.2, "principal_values": [682.0, 684.7, 1009.9]}, {"atom": "P45", "isotope": "P-31", "isotropic": 138.9, "principal_values": [114.6, 120.0, 182.2]}, {"atom": "In51", "isotope": "In-115", "isotropic": 88.5, "principal_values": [78.3, 82.3, 105.0]}], "localised_orbitals": [{"eV": 0.44, "spin": "up", "filling": 1.0, "share_on_the_near_atoms": 0.76, "largest_shares": {"P48": 0.26, "P263": 0.17, "P45": 0.07, "P62": 0.06}}, {"eV": 1.27, "spin": "down", "filling": 0.0, "share_on_the_near_atoms": 0.71, "largest_shares": {"P48": 0.2, "P263": 0.12, "P45": 0.08, "P62": 0.07}}], "included_correction_for_periodic_images_eV": 0.04, "near_atoms_angstrom": {"P263": [0.71, 0.84, 0.81], "P63": [-0.6, -0.47, 2.13], "P45": [-0.63, 2.15, -0.48], "P48": [2.21, -0.69, -0.67], "In37": [-2.1, 0.72, -2.17], "In55": [-2.15, -2.12, 0.73], "In40": [0.8, -2.19, -2.19], "P62": [2.02, 2.15, 2.14], "P47": [-0.71, -3.64, -0.72], "P44": [-3.66, -0.67, -0.7], "P31": [-0.63, -0.71, -3.7], "In72": [0.79, -2.12, 3.67], "In38": [0.78, 3.69, -2.12], "In33": [3.69, 0.77, -2.19], "In51": [3.71, -2.19, 0.74], "In69": [-2.18, 0.89, 3.7], "In53": [-2.21, 3.74, 0.84]}}, "change of HSE06's formation energy in a cell of twice the area, eV": 0.06, "higher_forms_without_the_electronic_search": {"r²SCAN": [{"eV_higher": 0.94, "net_spin_moment_mu_B": 1, "new_bonds_angstrom": {"P48–P263": 2.26, "P62–P263": 2.26, "P63–P263": 2.26}}, {"eV_higher": 1.06, "net_spin_moment_mu_B": 1, "new_bonds_angstrom": {"P45–P263": 2.25, "P48–P62": 2.28, "P62–P263": 2.16, "P63–P263": 2.27}, "broken_bonds_angstrom": {"P62–In70": 3.87}}, {"eV_higher": 1.16, "net_spin_moment_mu_B": 1, "new_bonds_angstrom": {"P45–P48": 2.27, "P45–P263": 2.17, "P62–P263": 2.27, "P63–P263": 2.26}, "broken_bonds_angstrom": {"P45–In53": 3.85}}]}}, {"charge": "0", "formation_energy_eV": {"HSE06": 2.82, "HISS": 3.22, "r²SCAN": 2.8}, "in_HSE06": {"net_spin_moment_mu_B": 0, "atoms": [{"atom": "P263", "bonds_angstrom": {"P63": 2.245, "P48": 2.251, "P45": 2.252}, "bond_angles_degrees": [115.1, 115.7, 117.2], "iao_charge": 0.17}], "new_bonds_angstrom": {"P45–P263": 2.25, "P48–P263": 2.25, "P63–P263": 2.24}, "largest_move_of_a_host_atom_angstrom": {"within 5 Å": 0.25, "beyond": 0.17}, "included_correction_for_periodic_images_eV": 0.0, "near_atoms_angstrom": {"P263": [0.0, 0.0, 0.0], "P63": [-0.63, -0.62, 2.06], "P48": [2.06, -0.65, -0.63], "P45": [-0.67, 2.06, -0.62], "In55": [-2.22, -2.2, 0.76], "In37": [-2.19, 0.72, -2.24], "In40": [0.75, -2.23, -2.21], "P62": [2.1, 2.1, 2.12], "P44": [-3.68, -0.71, -0.71], "P47": [-0.74, -3.68, -0.72], "P31": [-0.68, -0.73, -3.72], "In33": [3.63, 0.84, -2.13], "In69": [-2.1, 0.89, 3.65], "In38": [0.78, 3.68, -2.1], "In72": [0.83, -2.13, 3.67], "In51": [3.67, -2.14, 0.84], "In53": [-2.15, 3.7, 0.84]}}, "change of HSE06's formation energy in a cell of twice the area, eV": 0.01, "higher_forms_without_the_electronic_search": {"r²SCAN": [{"eV_higher": 0.03, "net_spin_moment_mu_B": 0, "new_bonds_angstrom": {"P45–P263": 2.51, "P48–P263": 2.5, "P62–P263": 2.39, "P63–P263": 2.36}}]}}, {"charge": "−1", "formation_energy_eV": {"HSE06": 4.53, "HISS": 5.16, "r²SCAN": 4.19}, "in_HSE06": {"net_spin_moment_mu_B": 1, "atoms": [{"atom": "P263", "bonds_angstrom": {"P63": 2.28, "P48": 2.316, "P45": 2.377}, "bond_angles_degrees": [116.2, 116.9, 123.4], "iao_charge": 0.01}], "new_bonds_angstrom": {"P45–P263": 2.38, "P48–P263": 2.32, "P63–P263": 2.28}, "largest_move_of_a_host_atom_angstrom": {"within 5 Å": 0.25, "beyond": 0.16}, "hirshfeld_spins": {"P263": 0.3, "P45": 0.15, "P48": 0.11, "P63": 0.07}, "hyperfine_couplings_MHz": [{"atom": "P263", "isotope": "P-31", "isotropic": 1463.6, "principal_values": [1338.1, 1358.6, 1694.1]}, {"atom": "P45", "isotope": "P-31", "isotropic": 481.7, "principal_values": [438.3, 445.3, 561.6]}, {"atom": "P48", "isotope": "P-31", "isotropic": 317.6, "principal_values": [285.5, 291.5, 375.7]}, {"atom": "In53", "isotope": "In-115", "isotropic": 264.3, "principal_values": [254.1, 258.3, 280.5]}], "localised_orbitals": [{"eV": 0.31, "spin": "up", "filling": 1.0, "share_on_the_near_atoms": 0.75, "largest_shares": {"P263": 0.29, "P62": 0.1, "P45": 0.08, "P48": 0.07}}, {"eV": 0.46, "spin": "down", "filling": 1.0, "share_on_the_near_atoms": 0.77, "largest_shares": {"P263": 0.29, "P45": 0.1, "P48": 0.09, "P62": 0.08}}, {"eV": 1.41, "spin": "up", "filling": 1.0, "share_on_the_near_atoms": 0.75, "largest_shares": {"P263": 0.22, "P45": 0.16, "P48": 0.13, "P63": 0.08}}], "included_correction_for_periodic_images_eV": 0.06, "near_atoms_angstrom": {"P263": [0.14, 0.1, 0.11], "P63": [-0.64, -0.68, 2.1], "P48": [2.16, -0.75, -0.63], "P45": [-0.74, 2.19, -0.62], "In37": [-2.16, 0.76, -2.19], "In55": [-2.2, -2.2, 0.76], "In40": [0.77, -2.22, -2.18], "P62": [2.1, 2.09, 2.12], "P44": [-3.67, -0.7, -0.7], "P31": [-0.67, -0.72, -3.69], "P47": [-0.74, -3.68, -0.72], "In69": [-2.08, 0.86, 3.62], "In33": [3.63, 0.79, -2.1], "In38": [0.71, 3.71, -2.09], "In72": [0.82, -2.14, 3.67], "In51": [3.72, -2.18, 0.81], "In53": [-2.18, 3.76, 0.79]}}, "change of HSE06's formation energy in a cell of twice the area, eV": 0.08, "higher_forms_without_the_electronic_search": {"r²SCAN": [{"eV_higher": 0.11, "net_spin_moment_mu_B": 1, "new_bonds_angstrom": {"P48–P263": 2.37, "P62–P263": 2.35, "P63–P263": 2.29}}, {"eV_higher": 0.14, "net_spin_moment_mu_B": 1, "new_bonds_angstrom": {"P45–P263": 2.44, "P48–P263": 2.34, "P63–P263": 2.31}}]}}], "to_add_to_HSE06's_formation_energies_eV": {"with P from InP that is in equilibrium with the element In": 0.67, "with In from InP that is in equilibrium with the element P": -0.67}, "HSE06's levels beyond that range, without the electronic search, eV": {"−1/−2": 2.07}, "charges_tried_and_not_held": {"HSE06": {"+2": "the charge or a change of bonds went elsewhere in the stack"}}, "agreement_of_the_functionals": {"formation_energies_of_one_sign": "3 of 3"}, "run_times": ["r²SCAN relaxation in our DFT code (262 atoms): 101 s on 16 vCPUs (AMD EPYC).", "search of the defect's forms with the learned potential PET-MAD, 2 runs (262 atoms): 181 to 432 s each on 16 vCPUs (AMD EPYC).", "r²SCAN single point with a search for lower states in our DFT code (262 atoms): 168 s on 16 vCPUs (AMD EPYC).", "r²SCAN rough single points on the proposed forms in our DFT code, 3 runs (262 atoms): 60 to 226 s each on 16 vCPUs (AMD EPYC 9755, Intel Xeon Platinum 8488C).", "r²SCAN relaxation in our DFT code, 27 runs (262 atoms): 12 to 38 s each on one H100.", "relaxations with a learned potential, and not DFT, 8 runs (262 atoms): 6 to 12 s each on one shared H100.", "r²SCAN single point with a search for lower states in our DFT code, 4 runs (262 atoms): 13 to 20 s each on one H100.", "HSE06 relaxation in our DFT code (262 atoms): 233 s on 32 vCPUs (AMD EPYC).", "HSE06 single point with a search for lower states in our DFT code (262 atoms): 54 s on one H200.", "HSE06 relaxation in our DFT code, 10 runs (262 to 524 atoms): 16 to 112 s each on one H100.", "HSE06 single point with a search for lower states in our DFT code, 5 runs (262 atoms): 45 to 54 s each on one H100.", "HISS single point with a search for lower states in our DFT code, 3 runs (262 atoms): 63 to 71 s each on one H100.", "HISS single point with a search for lower states in our DFT code (262 atoms): 61 s on one H200.", "TASK single point with a search for lower states in our DFT code, 3 runs (262 atoms): 18 to 21 s each on one H100.", "TASK single point with a search for lower states in our DFT code (262 atoms): 163 s on 16 vCPUs (AMD EPYC).", "HSE06 relaxation in our DFT code (524 atoms): 54 s on one H200."]}